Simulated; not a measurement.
{"material": "amorphous SiO₂/largely crystalline HfO₂ with an oxide layer of 50% Tl and 50% Y", "family": "dipole layers between amorphous silica and largely crystalline hafnia", "design": {"dopant": "Y", "codopant": "Tl", "share": 50}, "added_cations_1e14_per_cm2": {"Tl": 3.63, "Y": 3.63}, "method": "Learned potentials made this structure. NEP89 quenched the two films, and PET-MAD relaxed them, and then, with every mass set to 25 u, melted the middle of the stack at 5000 K, held it at 3200 K for 4.5 ps, cooled it to 1400 K in 9 ps and then to 100 K, and relaxed it. r²SCAN at 500 eV (PAW, Γ point, dipole correction) then relaxed it for up to 12 steps, towards 0.12 eV/Å. Atoms tagged 0 stayed where the potentials put them, and those tagged 2 moved as one body. The undoped stacks' and crystalline oxides' values were calculated beforehand in the DFT code, with the same PAW files. A threshold shift is the vacuum step of a blank, which is the same stack with a layer of HfO₂, less this stack's.", "check_against_measurements": "This method missed its check: for six elements, differences between mean shifts were 0.32 V off, where 0.25 was allowed and predicting no change gives 0.44. That supports a large change's direction, and not its size. The other quantities are unchecked. No measured shift was compared for Tl. Measured with Y alone, in other stacks: −0.14 V for 0.1 nm of its oxide, and −0.22 V for 0.7 nm (Zheng et al., IEEE Transactions on Electron Devices, 2022).", "limits": "There is no silicon channel, gate metal or fixed charge, and the layer was put at the interface by hand. The potentials have no explicit long-range electrostatics. PET-MAD's energies favour large dipoles more than r²SCAN's do, so it probably exaggerates differences between layers. The slab's free faces can set its gap. The melt's height is fixed by an assumed volume for each oxide, which the added thickness mostly repeats.", "note": "This is one small glass. Its step scatters from glass to glass by 0.6 to 1.2 V, depending on the layer, so only the mean of many is a prediction. A state's shares are as the DFT code divides it among the atoms, and another division would give other shares.", "zero_of_the_shifts": "The blank only adds HfO₂ to HfO₂, which should shift nothing, yet its vacuum step lies 0.26 ± 0.05 V from that of the stack with no layer, for an unknown cause. So the zero of these shifts is unsure by about that much, and those from the blank were mostly more negative than the measured ones.", "threshold_shift_of_all_cells_V": {"mean": -0.823, "standard_error": 0.08, "cells": 124, "mean_from_the_stack_with_no_layer": -0.56}, "r2SCAN": {"vacuum_step_hafnia_less_silica_eV": -0.864, "slab_gap_eV": 3.531, "highest_filled_state_shares": {"O": 0.64, "Si": 0.01, "Hf": 0.04, "Tl": 0.31, "Y": 0.0}, "lowest_empty_state_shares": {"O": 0.4, "Si": 0.0, "Hf": 0.58, "Tl": 0.0, "Y": 0.02}, "threshold_shift_V": -0.991, "largest_force_left_eV_per_angstrom": 0.08, "dopants": {"Tl": {"effective_coordination_number": 3.87, "oxygen_bond_angstrom": 2.74, "share_of_its_oxygens_on_Si": 0.6, "share_of_its_oxygens_on_Hf": 0.6}, "Y": {"effective_coordination_number": 5.49, "oxygen_bond_angstrom": 2.261, "share_of_its_oxygens_on_Si": 0.36, "share_of_its_oxygens_on_Hf": 0.77}}, "Si_O_Si_bridges": 40, "oxygens_on_one_Si": 16, "O_O_bonds": 0}, "structure_from_the_learned_potentials": {"cell_angstrom": [10.5, 10.5, 29.0], "elements": "O O O O O O O O O O Si O O Si O Si O Si Si Si O O Si O Si Si O O O O O O O O O Si Si Si Si O O O O Si Si Si Si O O O O O O Si O Si Si Si O Si Si O O O Si O O O O O O O Hf O O Hf O O O Hf Hf O Hf O Hf Hf Hf Hf O Hf O O Hf O O O Hf Hf Hf O O O O O O O O O O O O Hf Hf O Hf Hf O O O Hf O O Hf O O O O O Hf O O O O O O Hf O O Hf O O O O Hf O Tl O O O Y Tl Y Y O Y O Tl O Tl O", "tags": "0000001010011001100101110011100000010111111100110101001010111010101111111112112222111122112121221122222111122212112212111111212121221221221122221111111111111111", "positions_angstrom": [[5.554, 1.892, 6.145], [6.562, 4.452, 5.637], [10.26, 9.547, 7.582], [0.335, 1.472, 8.701], [4.855, 10.169, 7.51], [3.696, 0.195, 5.169], [7.119, 0.939, 14.361], [0.95, 10.071, 5.256], [3.251, 1.053, 18.393], [6.982, 8.707, 7.61], [5.445, 3.518, 6.439], [8.798, 1.387, 17.124], [5.934, 0.61, 11.896], [2.313, 3.588, 6.073], [0.058, 5.784, 7.848], [4.236, 6.402, 9.397], [4.809, 2.067, 20.274], [0.138, 5.9, 6.234], [1.889, 1.726, 8.305], [2.905, 7.29, 16.933], [4.656, 7.613, 8.415], [2.84, 5.746, 8.72], [2.382, 1.576, 17.113], [9.742, 2.127, 10.968], [2.177, 0.62, 5.629], [10.296, 10.442, 8.911], [7.744, 4.435, 16.4], [1.68, 8.39, 12.005], [8.503, 0.033, 12.211], [8.821, 9.131, 5.552], [3.919, 3.954, 5.981], [5.776, 3.847, 8.029], [0.394, 7.495, 5.884], [2.238, 0.575, 7.237], [6.264, 9.827, 5.369], [5.52, 9.58, 11.468], [7.304, 8.705, 5.997], [2.765, 0.008, 14.568], [1.203, 5.818, 9.052], [0.61, 6.142, 12.218], [8.763, 10.18, 9.525], [7.765, 3.804, 9.83], [3.676, 6.874, 10.832], [8.579, 3.18, 11.17], [7.601, 5.665, 6.079], [6.919, 4.729, 8.833], [9.282, 9.784, 11.03], [3.912, 9.4, 11.492], [7.612, 5.646, 7.702], [5.676, 5.587, 9.646], [9.173, 5.46, 5.633], [9.544, 8.243, 11.48], [2.057, 3.175, 7.62], [10.387, 9.056, 6.04], [0.396, 10.125, 10.459], [5.102, 0.3, 6.025], [0.367, 4.642, 11.651], [5.566, 8.991, 8.375], [0.806, 4.62, 10.062], [3.248, 7.986, 11.959], [7.285, 1.006, 12.753], [7.103, 7.134, 5.542], [1.297, 3.563, 12.376], [1.957, 2.213, 5.207], [0.499, 7.516, 11.371], [1.336, 4.87, 5.723], [5.928, 9.414, 9.892], [9.257, 4.497, 11.825], [2.18, 0.743, 13.243], [0.852, 7.22, 9.806], [2.686, 1.669, 9.702], [6.173, 8.599, 12.549], [10.479, 8.44, 15.717], [3.074, 8.168, 18.341], [3.025, 5.78, 17.624], [1.364, 7.365, 22.299], [8.414, 1.661, 19.866], [0.482, 9.877, 19.498], [8.364, 5.999, 23.774], [10.114, 4.7, 23.403], [4.866, 2.116, 22.302], [4.866, 5.996, 23.771], [1.114, 4.816, 17.279], [1.432, 7.399, 20.229], [10.305, 1.194, 18.979], [6.353, 5.667, 19.691], [6.612, 9.948, 23.401], [6.617, 4.703, 23.402], [6.278, 2.35, 18.064], [7.536, 6.439, 16.005], [6.613, 8.476, 22.009], [9.605, 8.72, 17.484], [1.363, 2.114, 22.303], [10.406, 6.141, 18.381], [1.363, 8.805, 23.824], [8.362, 0.746, 23.778], [5.289, 8.113, 14.34], [10.093, 7.985, 19.246], [10.112, 9.95, 23.402], [3.115, 3.225, 22.017], [10.114, 3.226, 22.015], [8.361, 8.805, 23.821], [4.868, 3.556, 23.828], [6.953, 10.182, 17.971], [10.201, 3.388, 18.262], [6.604, 6.614, 17.953], [1.393, 2.004, 20.13], [4.861, 0.746, 23.774], [10.114, 8.475, 22.012], [3.114, 8.477, 22.012], [4.252, 9.88, 14.438], [8.364, 7.364, 22.296], [3.197, 2.998, 19.48], [1.692, 9.472, 15.206], [4.863, 7.364, 22.297], [3.115, 4.7, 23.404], [4.898, 7.163, 20.151], [1.365, 5.995, 23.772], [4.227, 7.705, 16.163], [6.371, 0.905, 19.491], [9.348, 9.894, 15.014], [3.695, 7.347, 13.347], [8.072, 3.143, 17.834], [0.878, 1.07, 17.272], [8.365, 3.557, 23.828], [8.465, 7.273, 20.173], [10.111, 5.947, 21.816], [9.246, 6.964, 15.244], [8.364, 2.113, 22.303], [5.0, 9.897, 19.649], [1.364, 3.554, 23.831], [3.107, 0.698, 21.817], [6.76, 8.609, 15.868], [3.114, 5.949, 21.817], [10.11, 0.698, 21.818], [3.091, 6.258, 19.652], [4.864, 8.804, 23.825], [6.611, 0.698, 21.817], [7.825, 10.421, 16.035], [2.976, 1.287, 15.66], [1.361, 0.745, 23.776], [6.616, 5.948, 21.814], [6.617, 3.227, 22.014], [3.113, 9.951, 23.402], [7.892, 4.408, 19.502], [2.749, 4.746, 14.09], [7.484, 2.551, 12.221], [0.815, 4.278, 15.516], [4.58, 4.656, 19.567], [1.323, 1.526, 11.479], [5.559, 3.243, 15.417], [10.028, 4.726, 19.991], [2.827, 9.926, 19.856], [2.537, 3.19, 17.501], [5.524, 8.553, 17.956], [6.197, 6.285, 14.65], [10.31, 2.194, 14.724], [1.865, 4.609, 19.701], [4.696, 2.801, 10.752], [1.464, 7.02, 16.286]]}, "structure_after_r2SCAN": {"cell_angstrom": [10.5, 10.5, 29.0], "elements": "O O O O O O O O O O Si O O Si O Si O Si Si Si O O Si O Si Si O O O O O O O O O Si Si Si Si O O O O Si Si Si Si O O O O O O Si O Si Si Si O Si Si O O O Si O O O O O O O Hf O O Hf O O O Hf Hf O Hf O Hf Hf Hf Hf O Hf O O Hf O O O Hf Hf Hf O O O O O O O O O O O O Hf Hf O Hf Hf O O O Hf O O Hf O O O O O Hf O O O O O O Hf O O Hf O O O O Hf O Tl O O O Y Tl Y Y O Y O Tl O Tl O", "tags": "0000001010011001100101110011100000010111111100110101001010111010101111111112112222111122112121221122222111122212112212111111212121221221221122221111111111111111", "positions_angstrom": [[5.554, 1.892, 6.145], [6.562, 4.452, 5.637], [10.26, 9.547, 7.582], [0.335, 1.472, 8.701], [4.855, 10.169, 7.51], [3.696, 0.195, 5.169], [7.401, 1.049, 14.366], [0.95, 10.071, 5.256], [3.726, 1.459, 18.111], [6.982, 8.707, 7.61], [5.445, 3.518, 6.439], [9.257, 1.672, 17.02], [6.105, 0.657, 11.889], [2.313, 3.588, 6.073], [0.058, 5.784, 7.848], [4.248, 6.405, 9.409], [5.223, 2.445, 20.036], [0.138, 5.9, 6.234], [1.889, 1.726, 8.305], [3.289, 7.681, 16.756], [4.656, 7.613, 8.415], [2.852, 5.769, 8.727], [2.865, 1.978, 16.826], [9.789, 2.215, 10.926], [2.177, 0.62, 5.629], [10.296, 10.442, 8.911], [8.27, 4.758, 16.212], [1.826, 8.407, 12.056], [8.662, 0.113, 12.208], [8.821, 9.131, 5.552], [3.919, 3.954, 5.981], [5.776, 3.847, 8.029], [0.394, 7.495, 5.884], [2.238, 0.575, 7.237], [6.264, 9.827, 5.369], [5.671, 9.647, 11.415], [7.304, 8.705, 5.997], [3.242, 0.306, 14.371], [1.217, 5.853, 9.045], [0.751, 6.161, 12.207], [8.795, 10.139, 9.562], [7.792, 3.852, 9.844], [3.722, 6.876, 10.861], [8.637, 3.264, 11.165], [7.601, 5.665, 6.079], [6.919, 4.729, 8.833], [9.366, 9.77, 11.054], [4.069, 9.419, 11.472], [7.612, 5.646, 7.702], [5.685, 5.59, 9.646], [9.173, 5.46, 5.633], [9.672, 8.263, 11.56], [2.057, 3.175, 7.62], [10.387, 9.056, 6.04], [0.449, 10.129, 10.444], [5.102, 0.3, 6.025], [0.43, 4.682, 11.635], [5.566, 8.991, 8.375], [0.818, 4.653, 10.042], [3.412, 8.028, 11.988], [7.448, 1.078, 12.754], [7.103, 7.134, 5.542], [1.365, 3.59, 12.331], [1.957, 2.213, 5.207], [0.633, 7.55, 11.395], [1.336, 4.87, 5.723], [5.987, 9.508, 9.832], [9.32, 4.572, 11.841], [2.634, 0.978, 13.027], [0.91, 7.264, 9.811], [2.696, 1.675, 9.688], [6.444, 8.635, 12.375], [10.917, 8.773, 15.422], [3.434, 8.552, 18.164], [3.444, 6.169, 17.425], [1.782, 7.758, 22.055], [8.842, 2.078, 19.665], [0.873, 10.238, 19.171], [8.781, 6.392, 23.531], [10.532, 5.093, 23.16], [5.284, 2.509, 22.058], [5.284, 6.39, 23.527], [1.548, 5.204, 17.044], [1.781, 7.728, 19.986], [10.727, 1.579, 18.699], [6.749, 5.992, 19.477], [7.03, 10.342, 23.157], [7.034, 5.096, 23.158], [6.715, 2.647, 17.841], [8.024, 6.768, 15.843], [7.03, 8.869, 21.765], [9.917, 9.075, 17.15], [1.781, 2.507, 22.059], [10.772, 6.518, 18.104], [1.78, 9.198, 23.58], [8.78, 1.14, 23.534], [5.656, 8.3, 14.233], [10.483, 8.364, 18.948], [10.53, 10.344, 23.158], [3.532, 3.619, 21.773], [10.532, 3.619, 21.772], [8.778, 9.199, 23.577], [5.285, 3.949, 23.584], [7.43, 10.429, 17.884], [10.631, 3.76, 18.034], [7.052, 6.924, 17.757], [1.857, 2.337, 19.873], [5.278, 1.14, 23.53], [10.532, 8.869, 21.768], [3.532, 8.87, 21.768], [4.695, 10.113, 14.213], [8.781, 7.757, 22.052], [3.629, 3.379, 19.213], [2.177, 9.798, 15.066], [5.281, 7.758, 22.053], [3.533, 5.093, 23.16], [5.328, 7.539, 19.894], [1.782, 6.388, 23.528], [4.649, 8.076, 16.05], [6.787, 1.244, 19.296], [9.819, 10.25, 14.754], [3.98, 7.476, 13.372], [8.485, 3.468, 17.677], [1.352, 1.502, 17.006], [8.782, 3.95, 23.584], [8.897, 7.696, 19.929], [10.529, 6.34, 21.572], [9.692, 7.29, 14.962], [8.782, 2.507, 22.059], [5.375, 10.278, 19.45], [1.781, 3.947, 23.587], [3.524, 1.091, 21.573], [7.199, 8.855, 15.704], [3.532, 6.342, 21.573], [10.527, 1.091, 21.574], [3.484, 6.649, 19.44], [5.281, 9.198, 23.581], [7.029, 1.092, 21.573], [8.34, 10.6, 15.966], [3.482, 1.628, 15.395], [1.778, 1.139, 23.532], [7.033, 6.342, 21.57], [7.034, 3.62, 21.77], [3.53, 10.345, 23.158], [8.318, 4.778, 19.285], [3.104, 4.766, 13.77], [7.568, 2.638, 12.241], [1.278, 4.628, 15.284], [4.975, 5.032, 19.345], [1.373, 1.562, 11.448], [6.182, 3.773, 14.982], [10.459, 5.124, 19.75], [3.217, 10.401, 19.6], [3.005, 3.591, 17.218], [5.936, 8.859, 17.838], [6.606, 6.494, 14.575], [10.526, 2.622, 14.66], [2.267, 4.979, 19.43], [4.707, 2.777, 10.891], [1.856, 7.367, 16.105]]}, "run_times": ["melt and quench of 2 cells with the learned potential PET-MAD, 64 runs (160 atoms): 2,143 to 5,660 s each on 4 vCPUs (AMD EPYC, Intel Xeon).", "r²SCAN relaxation, 124 runs (160 atoms): 97 to 1,588 s each on 16 vCPUs (AMD EPYC, Intel Xeon).", "HSE06 single point, 4 runs (160 atoms): 531 to 1,010 s each on 16 vCPUs (AMD EPYC, Intel Xeon)."]}